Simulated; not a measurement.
{"formula": "GdCu", "space_group": "Pm-3m", "property": "altermagnetism and spin splitting", "method": {"name": "r²SCAN", "program": "dft", "known_error": "Its classing of a given order agreed with a second analysis for all 137 antiferromagnets in our tests, so it is as sure as the calculated order and structure."}, "notes": ["The remaining notes are on the crystal's structure and ground state.", "A real form can lie above another if it is made at high pressure or temperature. DFT can also misrank two forms, as r²SCAN puts rutile above anatase, and hcp Co above bcc.", "r²SCAN can choose the wrong magnetic order in a metal."], "caution": "The crystal's structure or ground state is in some doubt; see the notes after the results.", "structure": {"cell": {"a": 3.49}, "sites": [["Gd", "1a", 0, 0, 0], ["Cu", "1b", 0.5, 0.5, 0.5]], "relaxed_in": "r²SCAN", "starting_structure": "a measured one from the Crystallography Open Database"}, "values": {"is_altermagnet": false, "largest_spin_moment_within_a_sphere_μB": 7.19}, "ground_state": {"method": "r²SCAN", "program": "dft", "energy_above_hull_meV_per_atom": 22, "magnetic_order": "antiferromagnetic"}, "notes_on_the_results": {"notes": ["In the calculated order, spins are opposed in 2/3 of the Gd–Gd pairs at 3.49 Å and in 2/3 at 4.93 Å. The real crystal's pattern can be another.", "It isn't an altermagnet, since a translation takes one spin's atoms to the other's, which makes the two spins' bands the same at every k-point. None of the orders that were searched is one.", "The remaining notes are on the crystal's structure and ground state.", "The crystal lies 22 meV per atom above another structure of this formula, one from our own calculations in space group Cmcm.", "In its magnetic order, a distortion strains the crystal by up to 0.3%, which is averaged out in the structure that is given."]}}